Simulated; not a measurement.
{"formula": "CaRhIrP2", "space_group": "P3_221", "property": "effective masses", "method": {"name": "r²SCAN without spin–orbit coupling or phonons, as the bare bands' conductivity masses, averaged over each edge's carriers at 300 K", "program": "The DFT code and BoltzTraP2 26.3.1", "known_error": "We have no test on the edges of a gap that may lie between d levels, whose masses depend strongly on the functional."}, "notes": ["A carrier's mass is the harmonic mean over directions.", "The distance to the next band is the least at one k-point, among the states within 0.1 eV of the edge.", "Spin–orbit coupling on its heavy atoms can change the masses markedly.", "Coordinates of k are in the reciprocal axes of the conventional cell."], "caution": "The crystal's structure or ground state is in some doubt; see the notes after the results.", "structure": {"cell": {"a": 6.625, "c": 6.993}, "sites": [["Ca", "3a", 0.3963, 0, "2/3"], ["Rh", "3a", 0.8661, 0, "2/3"], ["Ir", "3b", 0.4814, 0, "1/6"], ["P", "6c", 0.1146, 0.7758, 0.0419]], "relaxed_in": "r²SCAN", "starting_structure": "a calculated one, made by putting other elements into a structure from the Materials Project or the Crystallography Open Database and relaxing it with the learned potential PET-OMat"}, "values": {"electron_mass_mₑ": 1.2, "electron_masses_by_direction_mₑ": {"in the ab plane": 1.4, "along c": 0.99}, "electron_density_of_states_mass_mₑ": 1.5, "effective_density_of_conduction_states_at_300_K_per_cm3": 4.7e+19, "conduction_bottom_at": "near k = (0, 0, 0.06)", "distance_to_the_next_conduction_band_eV": 0.01, "hole_mass_mₑ": 1.1, "hole_masses_by_direction_mₑ": {"in the ab plane": 1.6, "along c": 0.7}, "hole_density_of_states_mass_mₑ": 3.7, "effective_density_of_valence_states_at_300_K_per_cm3": 1.8e+20, "valence_top_at": "near k = (0.22, 0, 0.11)", "distance_to_the_next_valence_band_eV": 0.17}, "ground_state": {"method": "r²SCAN", "program": "dft", "energy_above_hull_meV_per_atom": 0, "magnetic_order": "none"}, "notes_on_the_results": {"notes": ["The remaining notes are on the crystal's structure and ground state.", "In r²SCAN, a gap as narrow as this crystal's is often half the real one, or less."]}, "run_times": {"this_property": ["r²SCAN single point with band energies, 2 runs (15 atoms, 5×5×5 k-mesh): 15 s (bands at 2 k-points) and 30 s (bands at 31 k-points) on 4 vCPUs (AMD EPYC).", "r²SCAN single point with band energies, 5 runs (15 atoms, 5×5×5 k-mesh): from 13 s (bands at 41 k-points) to 34 s (bands at 320 k-points) on 16 vCPUs (AMD EPYC), summing to 2.2 min.", "BoltzTraP2, band interpolation and Boltzmann transport (15 atoms, 6 bands, 491 irreducible k-points): 17 s on 4 vCPUs (AMD EPYC).", "Together these used 39 vCPU-minutes."]}}